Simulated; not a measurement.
{"formula": "Sn2Te3", "space_group": "Pnma", "property": "plasma frequency and Fermi velocity", "method": {"name": "r²SCAN+rVV10", "program": "The DFT code and BoltzTraP2 26.3.1", "known_error": "In our tests on 28 metals, its plasma frequencies missed the measured ones by 13% in the median and were mostly too high, most of all in the magnets Fe and FeSn, at 1.7 and 2.6 times the measured."}, "notes": ["BoltzTraP2 interpolated the bands from 1008 irreducible k-points. The sums over the Fermi surface are at 300 K, without spin–orbit coupling. The plasma frequency is Drude's, unscreened. All electrons are taken to have one mean free path λ, which isn't calculated. Correlations that make electrons heavier are left out."], "caution": "Some of these results are doubtful; see the notes after them.", "structure": {"cell": {"a": 9.668, "b": 4.292, "c": 16.143}, "sites": [["Sn", "4c", 0.0138, 0.25, 0.2051], ["Sn", "4c", 0.3013, 0.25, 0.9322], ["Te", "4c", 0.0024, 0.25, 0.3926], ["Te", "4c", 0.1919, 0.25, 0.7658], ["Te", "4c", 0.3897, 0.25, 0.5045]], "relaxed_in": "r²SCAN+rVV10", "starting_structure": "a guess, made by putting other elements into another crystal's structure, and relaxing or resizing it with learned potentials"}, "values": {"plasma_frequency_eV": 1.05, "rms_fermi_velocity_1e5_m_per_s": 3.77, "resistivity_times_mean_free_path_1e-16_ohm_m2": 187, "lowest_plasma_frequency_eV": 0.38, "highest_plasma_frequency_eV": 1.68, "resistivity_times_mean_free_path_along_best_axis_1e-16_ohm_m2": 79.2, "resistivity_times_mean_free_path_along_worst_axis_1e-16_ohm_m2": 834}, "ground_state": {"method": "r²SCAN+rVV10", "program": "dft", "energy_above_hull_meV_per_atom": 42, "magnetic_order": "none"}, "notes_on_the_results": {"notes": ["The plasma frequency is 1.68 eV along b, 0.57 along a and 0.38 along c, with a root mean square of 1.05. On their own k-mesh, these sums have 0.099 states per eV and atom at the Fermi level.", "The resistivity times λ is 79.2 × 10⁻¹⁶ Ω m² along b, 451 along a and 834 along c, with a harmonic mean of 187.", "In this method it has few carriers, whose number rests on a slight overlap of the bands, so these figures are only rough.", "The remaining notes are on the crystal's structure and ground state.", "Another structure of this formula, one from Alexandria in space group R-3m, lies 42 meV per atom below the crystal."]}, "run_times": {"this_property": ["r²SCAN+rVV10 single point with band energies, 9 runs (20 atoms, 72 k-points): from 23 s (bands at 36 k-points) to 3.2 min (bands at 1,008 k-points) on 16 vCPUs (AMD EPYC), summing to 14 min.", "BoltzTraP2, band interpolation and Boltzmann transport, 5 runs (20 atoms, 7 bands): from 2 s (36 irreducible k-points) to 7 s (1,008 irreducible k-points) on 4 vCPUs (Intel Xeon), summing to 16 s.", "Together these used 3.9 vCPU-hours."]}}